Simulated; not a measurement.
{"formula": "YMg6Ag2", "space_group": "P4/mmm", "property": "orbital make-up of the electronic states", "method": {"name": "r²SCAN, with Löwdin's projections of the states", "program": "our DFT code", "known_error": "In our tests on 61 crystals, our DFT code and VASP agreed within 0.05 eV on a centre and 1 point on a share nine times in ten, but another choice of orbitals often changes a share by 10 to 60% of itself, and typically moves a centre by 0.1 eV, or by 0.3 for an early metal's d and 0.7 for a metal's p."}, "notes": ["Our DFT code projects the states on free atoms' orbitals, made orthogonal by Löwdin's method, and our own script averages over energy, so counts and shares are approximate.", "A shell's centre is the mean energy of the middle 80% of its filled states, over all its element's atoms, and its marks are the means around their 10% and 90% points. Its count includes its share of the bonds, so a formally empty shell has one too.", "Energies are from the Fermi level, and states are counted down to −12 eV, or −17 for Y 4d. A shell may have gaps between its marks, so its centre is a mean and needn't be a level. Weight in a distant band can pull a mark far out, and the centre too.", "Densities of states are of both spins, and are converged to about 5%, except beside narrow peaks and in dips. Those at the Fermi level are averaged over about 0.1 eV, so beside a steep edge they take in its tail.", "The d shell of Y is wide enough to take in part of the neighbours' states, so its weight in the filled states and at the Fermi level can be too high."], "caution": "Some of these results are doubtful; see the notes after them.", "structure": {"cell": {"a": 4.322, "c": 10.752}, "sites": [["Y", "1a", 0, 0, 0], ["Mg", "1b", 0, 0, 0.5], ["Mg", "1d", 0.5, 0.5, 0.5], ["Mg", "4i", 0, 0.5, 0.2804], ["Ag", "2h", 0.5, 0.5, 0.1233]], "relaxed_in": "r²SCAN", "starting_structure": "a calculated one from the Alexandria database"}, "values": {"filled_shells": {"Y 4d": {"electrons_per_atom": 2.2, "centre_eV": -1.57, "lower_mark_eV": -4.9, "upper_mark_eV": -0.2}, "Ag 4d": {"electrons_per_atom": 9.8, "centre_eV": -5.32, "lower_mark_eV": -5.9, "upper_mark_eV": -4.7}}, "states_at_the_fermi_level_per_eV_per_atom": 0.44, "mean_states_per_eV_per_atom_in_ranges_from_the_fermi_level": {"−1.5 to 0 eV": 0.43, "−0.3 to 0 eV": 0.45, "0 to 0.3 eV": 0.46, "0 to 1.5 eV": 0.49}, "shares_at_the_fermi_level_percent": {"Y 4d": 30, "Ag 4d": 2, "the rest": 68}, "states_at_the_fermi_level_per_eV_per_atom_of_its_element": {"Y 4d": 1.2, "Ag 4d": 0.039}}, "ground_state": {"method": "r²SCAN", "program": "our DFT code", "energy_above_hull_meV_per_atom": 55, "magnetic_order": "none"}, "notes_on_the_results": {"notes": ["Within 1.5 eV of the Fermi level the density of states, per eV and atom and averaged over about 0.1 eV, is highest (0.53) at +0.85 eV. Within 1.5 eV of the Fermi level it is lowest (0.31) at the lower end of that range.", "The rest of the states lies in shells that aren't named, such as most elements' outer s, or in no orbital, as between the atoms. At the Fermi level it is so large that the named shells are a poor description. Most metals' empty p shells aren't projected on, so their neighbours' counts and shares take in part of that weight."]}, "run_times": {"this_property": ["Our DFT code, r²SCAN single point with density of states (9 atoms, 256 k-points, 1,350-point k-mesh for the density of states): 12 s on 16 vCPUs (AMD EPYC)."]}}